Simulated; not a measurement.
{"formula": "Ag2SO4", "space_group": "Fddd", "property": "relaxed structure and ground state", "method": {"name": "vdW-DF3-opt2", "program": "VASP 6.6.1", "in_general": "The crystal is relaxed with density functional theory in VASP, a plane-wave PAW code, using vdW-DF3-opt2, a nonlocal van der Waals functional, with spin. DFT starts from a learned potential's guess (PET-MAD or PET-OMat) where that lies near the starting structure, and from the starting structure too where the guess goes far. A few collinear magnetic orders are tried wherever a moment survives, and the relaxation keeps the starting symmetry unless such an order lowers it. All this is at 0 K, for perfectly ordered crystals, without zero-point energy, spin–orbit coupling or a Hubbard U. VASP gives the energies, forces and stresses, and our own optimiser moves the atoms and the cell, with the stress corrected for the finite cutoff."}, "structure": {"origin_choice": 2, "cell": {"a": 5.539, "b": 11.147, "c": 12.459}, "sites": [["Ag", "16f", 0.125, 0.4252, 0.125], ["S", "8a", 0.125, 0.125, 0.125], ["O", "32h", 0.0285, 0.296, 0.4447]], "relaxed_in": "vdW-DF3-opt2", "starting_structure": "a measured one from the Crystallography Open Database", "before_relaxation": {"space_group": "Fddd", "origin_choice": 2, "cell": {"a": 5.796, "b": 10.224, "c": 12.667}, "sites": [["Ag", "16f", 0.125, 0.4437, 0.125], ["S", "8a", 0.125, 0.125, 0.125], ["O", "32h", 0.0192, 0.2888, 0.4429]]}}, "values": {"volume_Å3_per_atom": 13.74, "density_g_per_cm3": 5.38, "formation_energy_eV_per_atom": -0.918, "band_gap_eV": 1.09, "least_direct_gap_eV": 1.35, "magnetic_order": "none"}, "measured": ["Measured at an unlisted temperature: a = 5.796 Å, b = 10.224 Å and c = 12.667 Å (Brese et al., Journal of Solid State Chemistry, 1990; COD 1509700). The relaxed volume is 2.5% larger. In the measured cell, the relaxed fractional coordinates put every atom within 0.19 Å of its measured place."], "notes_on_the_results": {"notes": ["Relaxed Ag₂SO₄: space group Fddd, 14 atoms in the primitive cell, 13.74 Å³ per atom, 5.38 g/cm³", "Neighbours: Ag has 6 O (2 at 2.33, 2 at 2.50 and 2 at 2.75 Å) and 2 Ag at 2.99 Å. S has 4 O at 1.50 Å. O has 1 S at 1.50 Å and 3 Ag (1 at 2.33, 1 at 2.50 and 1 at 2.75 Å).", "Formation energy: −0.918 eV per atom, from fcc Ag (space group Fm-3m), orthorhombic S₈ (space group Fddd) and O₂ molecules.", "Magnetism: no moments. No lower state came from starting with parallel or opposed spins.", "Band gap (vdW-DF3-opt2): 1.09 eV, indirect, from a point near k = (0, 0, 0.83) to Γ. The least direct gap is 1.35 eV, at Γ. Here k is in the reciprocal axes of the conventional cell."]}, "run_times": {"this_calculation": ["VASP, vdW-DF3-opt2 single point, 4 runs (14 atoms): from 44 s (32 k-points, light settings) to 99 s (32 k-points, spin-polarised, light settings) on 16 vCPUs (AMD EPYC), summing to 5.2 min.", "The learned potential PET-OMat, finite-difference Hessian to precondition DFT's relaxation, 2 runs (14 atoms): 8 to 12 s each on 4 vCPUs.", "VASP, vdW-DF3-opt2 relaxation, 2 runs (14 atoms, 32 k-points): 2.7 min (3 steps) and 8.8 min (11 steps) on 16 vCPUs (AMD EPYC).", "VASP, vdW-DF3-opt2 single point with band energies (14 atoms, 48 k-points, bands at 75 k-points): 3.4 min on 16 vCPUs (AMD EPYC).", "Together these used 5.4 vCPU-hours."]}}